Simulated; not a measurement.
{"formula": "LaNiAgGa2", "space_group": "P4/nmm", "property": "electric field gradients and quadrupole couplings", "method": {"name": "r²SCAN", "program": "our DFT code", "known_error": "In our tests on 74 crystals, 83 quadrupole couplings of various elements lay typically 10% from the measured ones, and within 25% four times in five, though small ones can be far off."}, "notes": ["The gradients are for atoms at rest. Vzz is the tensor's principal value of largest size. A coupling is the size of eQVzz/h, for the isotope's tabulated quadrupole moment Q (Stone, IAEA, INDC(NDS)-0833, 2021). A site's number counts its element's sites in the structure's order.", "The gradient at Ni is less sure than the known error says. In our repeats of gradients over 0.3 × 10²¹ V/m² that passed our other checks, our DFT code's and VASP's sizes differed by over a quarter at 17 of 48 sites of Ni and 12 of 44 of Ir, against 4% of all others."], "caution": "Some of these results are doubtful; see the notes after them.", "values": {"sites": {"La": {"Vzz_1e21_V_per_m2": 7.3, "asymmetry": 0.0, "isotope": "139La", "quadrupole_coupling_size_MHz": 36.4, "highest_NQR_line_MHz": 7.79}, "Ni": {"Vzz_1e21_V_per_m2": -0.9, "asymmetry": 0.0, "isotope": "61Ni", "quadrupole_coupling_size_MHz": 3.53, "highest_NQR_line_MHz": 1.77}, "Ag": {"Vzz_1e21_V_per_m2": -2.56, "asymmetry": 0.0}, "Ga1": {"Vzz_1e21_V_per_m2": -2.66, "asymmetry": 0.0, "Vzz_axis": "along c", "isotope": "69Ga", "quadrupole_coupling_size_MHz": 11.0, "highest_NQR_line_MHz": 5.5}, "Ga2": {"Vzz_1e21_V_per_m2": -2.87, "asymmetry": 0.0, "Vzz_axis": "along c (towards a neighbouring Ni)", "isotope": "69Ga", "quadrupole_coupling_size_MHz": 11.9, "highest_NQR_line_MHz": 5.93}}}, "structure": {"origin_choice": 2, "cell": {"a": 4.272, "c": 10.467}, "sites": [["La", "2c", 0.25, 0.25, 0.2694], ["Ni", "2c", 0.25, 0.25, 0.6175], ["Ag", "2a", 0.75, 0.25, 0], ["Ga", "2b", 0.75, 0.25, 0.5], ["Ga", "2c", 0.25, 0.25, 0.8432]], "relaxed_in": "r²SCAN", "starting_structure": "a calculated one from the Open Quantum Materials Database"}, "ground_state": {"method": "r²SCAN", "program": "our DFT code", "energy_above_hull_meV_per_atom": 23, "magnetic_order": "none"}, "notes_on_the_results": {"notes": ["By Löwdin's projections, Ga1's p orbital along the axis of Vzz holds 0.84 electrons, and the two across it 0.75 each on average; Ga2's p orbital along the axis of Vzz holds 0.85 electrons, and the two across it 0.84 each on average. These counts move charge from anions to cations, so they compare only between sites with like neighbours, and to about 0.03 electron. In our tests an imbalance of under 0.2 electron followed the gradient poorly.", "At La, Ni and Ag, a coarser mesh of k-points may change the gradient by up to a quarter, or by 0.04 × 10²¹ V/m² where it is small."]}, "run_times": {"this_property": ["Our DFT code, r²SCAN single point with electric field gradients (10 atoms, 2,048 k-points): 20 s on 16 vCPUs (AMD EPYC).", "Our DFT code, r²SCAN single point with electric field gradients (10 atoms, 968 k-points): 44 s on 4 vCPUs (AMD EPYC).", "Our DFT code, r²SCAN single point (10 atoms, 486 k-points): 40 s on 4 vCPUs (AMD EPYC).", "Together these used 11 vCPU-minutes."]}}